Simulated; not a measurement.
{"formula": "GaCr5Se8", "space_group": "F-43m", "property": "phonon spectrum", "method": {"name": "harmonic phonons by finite displacements in r²SCAN", "program": "The DFT code for the forces and phonopy 4.13 for the interpolation, with our own scripts for the force constants and sums", "known_error": "In our tests on crystals that r²SCAN makes magnetic metals, the highest optical frequency at Γ, without any longitudinal shift, was typically 4% from the measured one and at worst 19% (12 crystals), but it gave a stable ferromagnet (hcp Co) a large imaginary mode in two programs."}, "notes": ["The force constants are from frozen waves at 3 distinct wavevectors, on a superlattice that is at least 15 Å across.", "The electrons are smeared by 0.15 eV, which weakens any anomaly that comes from the Fermi surface.", "The sums over the modes are given whether or not the crystal survives to each temperature, and leave out anharmonicity, thermal expansion, the electrons' part and the spins' part.", "The k-points can move a metal's low modes far: in our tests a denser mesh raised one by half in one metal, and made a large imaginary one real in another.", "An instability that the Fermi surface causes between the calculated wavevectors could be missed, as could a weak one to a uniform strain.", "The Debye temperature is that of a Debye spectrum with the same mean frequency, and can lie far from the usual one, which rests on the sound waves.", "The dispersion's lines are in the reciprocal axes of the conventional cell, and run from Γ up to the wave that doubles the primitive cell. A point with * is interpolated, which is least sure for the lowest branches, and can make a real mode imaginary.", "The remaining notes are on the crystal's structure and ground state.", "Without a U, r²SCAN can turn an insulating sulfide or selenide with moments into a metal, as r²SCAN did GaV₄S₈ in our tests, though most such metals had no gap in HSE06 either.", "r²SCAN can give a metal moments that are too large, or that the real one lacks, and can choose the wrong order.", "r²SCAN's large moments on Cr made several metals' volumes over 5% too large in our tests."], "caution": "Some of these results are doubtful; see the notes after them.", "values": {"has_imaginary_modes": false, "highest_frequency_cm-1": 280, "optical_frequencies_at_gamma_cm-1": [95, 95, 95, 98, 98, 98, 109, 109, 109, 136, 136, 136, 138, 138, 147, 147, 171, 171, 171, 198, 213, 216, 216, 216, 227, 227, 227, 228, 228, 234, 234, 234, 261, 261, 261, 276, 277, 277, 277], "frequencies_at_zone_boundary_cm-1": {"L": [50, 50, 72, 72, 87, 99, 99, 106, 113, 120, 120, 124, 135, 143, 143, 145, 145, 145, 152, 152, 163, 163, 179, 190, 216, 216, 218, 218, 230, 230, 231, 231, 238, 242, 242, 256, 256, 266, 266, 271, 277, 278], "X": [64, 64, 78, 78, 96, 105, 105, 108, 113, 118, 118, 125, 126, 137, 142, 147, 147, 147, 147, 147, 164, 164, 178, 187, 214, 214, 218, 218, 229, 231, 234, 240, 240, 241, 246, 251, 259, 259, 267, 267, 268, 278]}, "dispersion_cm-1": {"(ζ, 0, 0)": {"ζ = 0": [0, 0, 0, 95, 95, 95, 98, 98, 98, 109, 109, 109, 136, 136, 136, 138, 138, 147, 147, 171, 171, 171, 198, 213, 216, 216, 216, 227, 227, 227, 228, 228, 234, 234, 234, 261, 261, 261, 276, 277, 277, 277], "ζ = 1/2*": [40, 40, 67, 88, 88, 100, 100, 101, 101, 110, 115, 115, 130, 143, 143, 144, 144, 145, 154, 160, 165, 165, 189, 192, 215, 215, 222, 222, 227, 228, 230, 233, 237, 237, 239, 261, 261, 263, 270, 272, 272, 277], "ζ = 1": [64, 64, 78, 78, 96, 105, 105, 108, 113, 118, 118, 125, 126, 137, 142, 147, 147, 147, 147, 147, 164, 164, 178, 187, 214, 214, 218, 218, 229, 231, 234, 240, 240, 241, 246, 251, 259, 259, 267, 267, 268, 278]}, "(ζ, ζ, 0)": {"ζ = 0": [0, 0, 0, 95, 95, 95, 98, 98, 98, 109, 109, 109, 136, 136, 136, 138, 138, 147, 147, 171, 171, 171, 198, 213, 216, 216, 216, 227, 227, 227, 228, 228, 234, 234, 234, 261, 261, 261, 276, 277, 277, 277], "ζ = 1/2*": [46, 57, 77, 84, 91, 92, 102, 102, 108, 110, 110, 132, 139, 141, 145, 146, 147, 148, 152, 154, 156, 163, 182, 188, 216, 216, 218, 221, 229, 229, 230, 232, 239, 240, 242, 255, 260, 265, 268, 270, 272, 278], "ζ = 1": [64, 64, 78, 78, 96, 105, 105, 108, 113, 118, 118, 125, 126, 137, 142, 147, 147, 147, 147, 147, 164, 164, 178, 187, 214, 214, 218, 218, 229, 231, 234, 240, 240, 241, 246, 251, 259, 259, 267, 267, 268, 278]}, "(ζ, ζ, ζ)": {"ζ = 0": [0, 0, 0, 95, 95, 95, 98, 98, 98, 109, 109, 109, 136, 136, 136, 138, 138, 147, 147, 171, 171, 171, 198, 213, 216, 216, 216, 227, 227, 227, 228, 228, 234, 234, 234, 261, 261, 261, 276, 277, 277, 277], "ζ = 1/4*": [30, 30, 65, 87, 87, 91, 99, 99, 106, 113, 113, 115, 137, 137, 140, 143, 143, 150, 150, 160, 167, 167, 191, 195, 216, 216, 222, 222, 225, 230, 230, 232, 235, 238, 238, 259, 259, 267, 272, 272, 274, 280], "ζ = 1/2": [50, 50, 72, 72, 87, 99, 99, 106, 113, 120, 120, 124, 135, 143, 143, 145, 145, 145, 152, 152, 163, 163, 179, 190, 216, 216, 218, 218, 230, 230, 231, 231, 238, 242, 242, 256, 256, 266, 266, 271, 277, 278]}}, "density_of_states": {"bin_width_cm-1": 20, "percent_of_modes": [0, 1, 3, 4, 8, 10, 6, 16, 5, 3, 8, 14, 8, 13]}, "mean_frequency_cm-1": 175, "mean_frequency_by_element_cm-1": {"Ga": 161, "Cr": 209, "Se": 156}, "debye_temperature_of_the_mean_frequency_K": 336, "widest_gap_cm-1": 6, "branch_groups": [{"branches": 22, "range_cm-1": [0, 171], "kinetic_energy_percent": {"Se": 75, "Cr": 18}}, {"branches": 20, "range_cm-1": [177, 280], "kinetic_energy_percent": {"Cr": 55, "Se": 38}}], "zero_point_energy_meV_per_atom": 32.5, "vibrational_free_energy_meV_per_atom": {"50 K": 32, "100 K": 29, "200 K": 11, "298 K": -17, "600 K": -148, "1000 K": -379}, "vibrational_entropy_J_per_K_mol_atoms": {"50 K": 2.9, "100 K": 10.2, "200 K": 23.2, "298 K": 32.3, "600 K": 49.1, "1000 K": 61.7}, "isochoric_heat_capacity_J_per_K_mol_atoms": {"50 K": 6.3, "100 K": 15.1, "200 K": 21.6, "298 K": 23.3, "600 K": 24.5, "1000 K": 24.8}, "isochoric_specific_heat_at_298_K_J_per_g_K": 0.34, "mean_on_site_force_constant_N_per_m": {"Ga": 122, "Cr": 148, "Se": 128}, "rms_displacement_along_one_axis_at_298_K_Å": {"Ga": 0.09, "Cr": 0.088, "Se": 0.087}, "rms_displacement_along_one_axis_at_0_K_Å": {"Ga": 0.043, "Cr": 0.044, "Se": 0.041}}, "structure": {"cell": {"a": 10.612}, "sites": [["Ga", "4a", 0, 0, 0], ["Cr", "4c", 0.25, 0.25, 0.25], ["Cr", "16e", 0.6218, 0.6218, 0.6218], ["Se", "16e", 0.385, 0.385, 0.385], ["Se", "16e", 0.8664, 0.8664, 0.8664]], "relaxed_in": "r²SCAN", "starting_structure": "a calculated one from the Alexandria database"}, "ground_state": {"method": "r²SCAN", "program": "dft", "energy_above_hull_meV_per_atom": 6, "magnetic_order": "ferromagnetic"}, "notes_on_the_results": {"notes": ["The zone's boundary is listed only where a wave doubles the cell. The softest mode there has 69% of its kinetic energy on Se and 28% on Cr, and moves the atoms mostly across the wavevector. Se moves furthest.", "It's calculated as a metal, without LO–TO splitting, so if the real crystal has a gap, the top of each band of modes may be too low.", "The forces are those of its calculated ferromagnetic order at 0 K."]}, "run_times": {"this_property": ["r²SCAN single point (14 atoms, 128 k-points, spin-polarised): 50 s on 4 vCPUs (AMD EPYC).", "r²SCAN single point, 24 runs (spin-polarised): from 38 s (14 atoms, 128 k-points) to 2.8 min (28 atoms, 64 k-points) on 16 vCPUs, summing to 41 min.", "phonopy, phonon spectrum and thermal properties from given force constants (14 atoms): 2 s on 4 vCPUs (AMD EPYC).", "phonopy, phonon density of states from given force constants (14 atoms): 2 s on 4 vCPUs (AMD EPYC).", "phonopy, phonon dispersion from given force constants (14 atoms): 2 s on 4 vCPUs (AMD EPYC).", "Together these used 11 vCPU-hours."]}}